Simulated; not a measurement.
{"material": "In₂Se₃-tet on WTe₂", "family": "stacked monolayers of unlike semiconductors", "design": {"first": "WTe2", "second": "In2Se3-tet"}, "what": "The band offsets of one monolayer on another. The barrier for an electron is the second sheet's conduction edge less the first's, and for a hole the first's valence edge less the second's. Where a sheet's two faces are of different elements, the one named last faces the other sheet. A polar sheet's free structure may be given either way up. No sheet's stability was tested. Structures are Cartesian, in Å.", "method": "Each free sheet is relaxed in r²SCAN+rVV10 within its structure type, after a rough relaxation in PBEsol. Its band edges against the vacuum are HSE06's, with r²SCAN's shift by spin–orbit coupling. A slightly strained common cell, relaxed in r²SCAN+rVV10, adds the dipole that joining makes. It stands for a twisted or incommensurate stack, on which the spacing and binding depend. The sheets' mixing of states and screening of each other are left out, as are excitons, and an alloy is one ordered cell. All is in VASP, without spin polarisation.", "check_against_measurements": {"summary": "No barrier for electrons was scored against a measurement in this family. Five between dichalcogenides of Mo, W or Pt were missed by 0.07 eV on average (Baranowski 2017, Li 2021, Catanzaro 2023, Zhao 2024, Zhang 2025). The one that was found for another sheet, from MoS₂ into BN, is converted from two measurements for holes that disagree (Xing 2020, Huberich 2026), and the calculation is 1.3 eV under their mean. The barrier for holes failed its check, mostly through doubtful measurements that it missed by up to 2.8 eV, as from WSe₂ into SnS₂ (Zribi 2019). It was 0.4 to 0.5 eV too small into BN from three dichalcogenides (Ulstrup 2019, Sushko 2020, Magorrian 2022), and 0.4 too large from MoSe₂ into PbI₂ (Xiao 2020). From WS₂ into GaS it is 0.97 eV, against 0.58 for stoichiometric GaS and 0.92 for a sulphur-poor film (Lu 2021). The least change below is a guess from those misses. No binding energy was checked.", "properties": {"barrier for electrons": {"bar": "unchecked", "least_change_taken_as_resolved": "0.6 eV"}}, "failed": {"barrier for holes": "an error in a change of 1.12 eV, against a bar of 0.35 and 1.07 for predicting no change, mostly through three doubtful measurements among nine"}}, "warnings": ["This is the prismatic form of WTe₂. The monolayer that is grown has the distorted 1T′ structure instead, with a far smaller gap (Tang et al., arXiv:1703.03151)."], "caution": "Some of these results are doubtful; see the notes after them.", "first": {"name": "WTe2", "formula": "WTe2", "structure_type": "trigonal prisms, like MoS₂", "edges_against_the_facing_vacuum_eV": {"r2SCAN": {"valence": -4.834, "conduction": -3.668}, "HSE06": {"valence": -4.999, "conduction": -3.532}, "HSE06_with_spin_orbit_shift": {"valence": -4.718, "conduction": -3.578}}, "edges_in_this_cell's_zone": ["K", "K"], "gap_eV": 1.139, "least_direct_gap_eV": 1.139, "vacuum_rise_from_far_to_facing_side_eV": -0.0, "before_relaxing": {"symbols": ["Te", "W", "Te"], "cell": [[3.6025, 0.0, 0.0], [-1.80125, 3.119857, 0.0], [0.0, 0.0, 17.598054]], "positions": [[-0.0, 2.079904, 7.0], [0.0, 0.0, 8.799027], [-0.0, 2.079904, 10.598054]]}, "relaxed": {"symbols": ["Te", "W", "Te"], "cell": [[3.541878, 0.0, 0.0], [-1.770939, 3.067357, 0.0], [0.0, 0.0, 17.598324]], "positions": [[-0.0, 2.044904, 7.0], [-0.0, 0.0, 8.799162], [-0.0, 2.044904, 10.598324]]}}, "second": {"name": "In2Se3-tet", "formula": "In2Se3", "structure_type": "the polar α form, whose octahedral In is nearer the other sheet for oct, and whose tetrahedral In for tet", "edges_against_the_facing_vacuum_eV": {"r2SCAN": {"valence": -5.31, "conduction": -4.104}, "HSE06": {"valence": -5.556, "conduction": -3.999}, "HSE06_with_spin_orbit_shift": {"valence": -5.501, "conduction": -3.997}}, "edges_in_this_cell's_zone": ["Γ", "Γ"], "gap_eV": 1.504, "least_direct_gap_eV": 1.504, "vacuum_rise_from_far_to_facing_side_eV": -1.433, "before_relaxing": {"symbols": ["Se", "In", "Se", "In", "Se"], "cell": [[4.0348, 0.0, 0.0], [-2.0174, 3.494239, 0.0], [0.0, 0.0, 20.217328]], "positions": [[0.0, 0.0, 7.0], [0.0, 2.329493, 8.199109], [0.0, 2.329493, 10.819109], [2.0174, 1.164746, 12.018218], [0.0, 0.0, 13.217328]]}, "relaxed": {"symbols": ["Se", "In", "Se", "In", "Se"], "cell": [[4.032916, 0.0, 0.0], [-2.016458, 3.492607, 0.0], [0.0, 0.0, 20.744168]], "positions": [[0.0, 0.0, 7.0], [-0.0, 2.328405, 8.237844], [-0.0, 2.328405, 10.748834], [2.016458, 1.164202, 12.42927], [0.0, 0.0, 13.744168]]}}, "alignment": "type II, with electrons in In₂Se₃-tet and holes in WTe₂, 0.79 eV apart", "barriers_from_first_into_second_eV": {"electron": -0.345, "hole": 0.71}, "stack": {"principal_strains": [[-0.0069, -0.0069], [0.0071, 0.0071]], "spacing_A": 3.697, "rigid_binding_meV_per_A2": 14.49, "rise_of_second_sheet_by_the_dipole_eV": 0.074, "before_relaxing": {"symbols": ["Te", "W", "Te", "Te", "W", "Te", "Te", "W", "Te", "Te", "W", "Te", "Se", "In", "Se", "In", "Se", "Se", "In", "Se", "In", "Se", "Se", "In", "Se", "In", "Se"], "cell": [[7.034658, 0.0, 0.0], [-3.517329, 6.092193, 0.0], [0.0, 0.0, 27.771492]], "positions": [[0.0, 2.03073, 7.0], [0.0, 0.0, 8.799162], [0.0, 2.03073, 10.598324], [-1.758664, 5.076827, 7.0], [-1.758664, 3.046096, 8.799162], [-1.758664, 5.076827, 10.598324], [3.517329, 2.03073, 7.0], [3.517329, 0.0, 8.799162], [3.517329, 2.03073, 10.598324], [1.758665, 5.076827, 7.0], [1.758665, 3.046096, 8.799162], [1.758665, 5.076827, 10.598324], [0.31, 4.231462, 14.027324], [1.482443, 2.200731, 15.265168], [1.482443, 2.200731, 17.776158], [-0.862443, 2.200731, 19.456594], [0.31, 4.231462, 20.771492], [3.827329, 2.200731, 14.027324], [4.999772, 0.17, 15.265168], [4.999772, 0.17, 17.776158], [2.654886, 0.17, 19.456594], [3.827329, 2.200731, 20.771492], [0.31, 0.17, 14.027324], [-2.034886, 4.231462, 15.265168], [-2.034886, 4.231462, 17.776158], [2.654886, 4.231462, 19.456594], [0.31, 0.17, 20.771492]]}, "relaxed": {"symbols": ["Te", "W", "Te", "Te", "W", "Te", "Te", "W", "Te", "Te", "W", "Te", "Se", "In", "Se", "In", "Se", "Se", "In", "Se", "In", "Se", "Se", "In", "Se", "In", "Se"], "cell": [[7.034658, 0.0, 0.0], [-3.517329, 6.092193, 0.0], [0.0, 0.0, 28.040629]], "positions": [[-0.00036, 2.030111, 7.000131], [0.001865, 0.001095, 8.812634], [-0.001059, 2.032151, 10.625063], [-1.759408, 5.076795, 7.000133], [-1.756788, 3.047023, 8.809358], [-1.757834, 5.075067, 10.624833], [3.516705, 2.030483, 7.000306], [3.517636, -0.005499, 8.808551], [3.51309, 2.02842, 10.604521], [1.760396, 5.077899, 7.0], [1.753982, 3.049228, 8.80863], [1.762348, 5.079189, 10.623493], [0.306542, 4.230532, 14.310381], [1.479323, 2.202786, 15.54282], [1.481422, 2.200033, 18.058151], [-0.860719, 2.20213, 19.736523], [0.310569, 4.230721, 21.040357], [3.830615, 2.202942, 14.329886], [5.002809, 0.166262, 15.544424], [5.00063, 0.168689, 18.059809], [2.653339, 0.169021, 19.736879], [3.827083, 2.201613, 21.038857], [0.309786, 0.16845, 14.308376], [-2.036056, 4.233702, 15.545612], [-2.033192, 4.233302, 18.060356], [2.655668, 4.231417, 19.736201], [0.310247, 0.169822, 21.040629]]}}, "notes_on_the_results": {"warnings": ["One barrier is too near zero for this method to settle the type of alignment."]}, "run_times": ["r²SCAN+rVV10 relaxation of a free sheet in VASP, on 9×9 k-points (3 atoms): 290 s on 16 vCPUs (Intel Xeon).", "r²SCAN and HSE06 bands of a free sheet in VASP, on 18×18 k-points (3 atoms): 364 s on 16 vCPUs (AMD EPYC).", "r²SCAN bands of a free sheet with spin–orbit coupling in VASP, on 36×36 k-points (3 atoms): 452 s on 16 vCPUs (AMD EPYC).", "r²SCAN+rVV10 relaxation of a free sheet in VASP, on 8×8 k-points (5 atoms): 721 s on 16 vCPUs (AMD EPYC).", "r²SCAN and HSE06 bands of a free sheet in VASP, on 12×12 k-points (5 atoms): 525 s on 16 vCPUs (Intel Xeon).", "r²SCAN bands of a free sheet with spin–orbit coupling in VASP, on 24×24 k-points (5 atoms): 746 s on 16 vCPUs (AMD EPYC).", "r²SCAN+rVV10 search for the stack's spacing in VASP, on 3×3 k-points (27 atoms): 1,289 s on 16 vCPUs (Intel Xeon).", "r²SCAN+rVV10 relaxation of the stack in VASP, on 3×3 k-points (27 atoms): 908 s on 16 vCPUs (Intel Xeon).", "r²SCAN+rVV10 energy and dipole of the stack in VASP, on 3×3 k-points (27 atoms): 332 s on 16 vCPUs (Intel Xeon).", "r²SCAN+rVV10 energy and dipole of the stack's lower sheet in VASP, on 3×3 k-points (12 atoms): 184 s on 16 vCPUs (AMD EPYC).", "r²SCAN+rVV10 energy and dipole of the stack's upper sheet in VASP, on 3×3 k-points (15 atoms): 228 s on 16 vCPUs (AMD EPYC)."]}